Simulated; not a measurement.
{"formula": "BaRuAsF", "space_group": "P4/nmm", "property": "optical response and colour of a metal", "method": {"name": "r²SCAN", "program": "dft", "known_error": "In our tests on 21 metals, its reflectance near 633 nm missed the measured one by 4 percentage points in the median, but by 19 to 28 in copper, TiN and AuAl₂, and in an earlier test by 38 in VN."}, "notes": ["The spectrum is that of independent particles, without local fields or spin–orbit coupling. The free electrons' damping isn't calculated, but taken as 0.1 eV. The transitions between bands are smeared by 0.1 eV, and their lifetimes, which would smooth peaks and dips, are left out.", "A reflectance is a flat surface's at normal incidence, and the colour is that of its mirror reflection in daylight. They and ε are means over polarisations. The film is free-standing and has that mean ε, and the sunlight is AM1.5G. The sphere is far smaller than the wavelength, and a value for a range is a mean over photon energy. The dip is the lowest clear local minimum from 390 to 750 nm, and its place is only rough.", "The lowest plasmon is taken as the first energy at which ε₁ rises through zero with an ε₂ under 2, or under 5 if that zero is sharp. The strongest peak of energy loss can lie far higher. Over 8 eV ε₁ often grazes zero, so the plasmon can be many eV wide, and another zero could have counted. Its energy hasn't been tested against measurement."], "values": {"unscreened_plasma_energy_of_free_electrons_eV": 2.22, "least_unscreened_plasma_energy_over_polarisations_eV": 0.14, "polarisation_of_plasmon_and_onset": "across c", "lowest_plasmon_eV": 11.81, "interband_onset_eV": 0.47, "reflectance_percent": {"450 nm": 30, "550 nm": 39, "633 nm": 47, "650 nm": 45}, "permittivity_at_633_nm": {"ε1": 11, "ε2": 20}, "dip_in_reflectance": {"wavelength_nm": 480, "reflectance_percent": 27}, "interband_ε2": {"0.5 eV": 1.0, "0.75 eV": 4.0, "1 eV": 3.5, "1.25 eV": 4.3, "1.5 eV": 5.7, "2 eV": 21, "3 eV": 10, "5 eV": 3.1}, "colour_CIELAB": {"L*": 70, "a*": 4, "b*": 13, "C*": 14}, "sunlight_absorbed_by_an_opaque_piece_percent": 64, "daylight_through_a_10_nm_film_percent": 37, "width_of_hyperbolic_range_eV": 0.23, "absorption_of_a_small_sphere_in_water_um2_per_um3": {"400 to 700 nm": 16, "700 to 1350 nm": 3.2}, "mean_interband_ε2_from_800_to_2500_nm": 3.9}, "structure": {"origin_choice": 2, "cell": {"a": 4.196, "c": 9.34}, "sites": [["Ba", "2c", 0.25, 0.25, 0.3313], ["Ru", "2a", 0.75, 0.25, 0], ["As", "2c", 0.25, 0.25, 0.8675], ["F", "2b", 0.75, 0.25, 0.5]], "relaxed_in": "r²SCAN", "starting_structure": "a calculated one from the Alexandria database"}, "ground_state": {"method": "r²SCAN", "program": "dft", "energy_above_hull_meV_per_atom": 0, "magnetic_order": "none"}, "notes_on_the_results": {"notes": ["The free electrons' plasma energy is 2.22 eV (2.7 across c and 0.1 along c). The plasmon is given for light polarised across c, where the crystal conducts best. That polarisation's ε₁ first rises through zero at 0.64 eV, but with an ε₂ of 7.6 that is too damped to count as a plasmon. The lowest zero that is sharp, or has little loss, is the plasmon at 11.81 eV. By axis, the lowest plasmons are: none under 8 eV (a zero at 0.64 eV is too damped) across c and 6.88 eV along c.", "Up to 8 eV, the mean ε₂ of the transitions between bands has local peaks of 21 at 2.0 eV, 10 at 3.0 eV and 7.3 at 5.7 eV. For light polarised across c, the ε₂ of the transitions between bands first reaches 1 at 0.47 eV. A clear window, in which it stays under 1 just above the plasmon, is looked for only where the plasmon lies under 5 eV.", "At 633 nm, by axis, ε is 14 + 25i across c and 6.3 + 11i along c. Depending on the polarisation, it reflects 52% across c and 38% along c, a contrast of 15 points by the unrounded values.", "Between 0.5 and 5 eV, a small sphere of it in water absorbs with its most prominent peak at 4.84 eV, where its cross-section for each volume is 54 μm² per μm³ and ε is −0.16 + 3.8i for the polarisation that absorbs most. The sphere's plasmon needs ε₁ near −3.5 and a small ε₂.", "From 0.3 eV, the lowest energy that is looked at, to 0.53 eV the crystal is hyperbolic: ε₁ is negative for one polarisation and positive for another, and in both larger in size than ε₂. The loss matters least at 0.36 eV, where ε is −38 + 15i across c and 8.1 + 0.39i along c. Its upper end is set by the negative ε₁, and just beyond it ε is −6.5 + 6.9i across c."]}, "run_times": {"this_property": ["r²SCAN single point with independent-particle optics (8 atoms, 384 k-points, 192-point k-mesh for the optics, 118 bands, k·p interpolation between the k-points): 44 s on 4 vCPUs (AMD EPYC)."]}}